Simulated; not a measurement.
{"formula": "ZnTe", "space_group": "F-43m", "property": "a dopant's or impurity's charge states, levels and formation energy", "of": {"defect": "interstitial Li"}, "series": ["Guests between the atoms in ZnTe (F-43m)", "Li between the atoms in different crystals"], "results": {"r²SCAN+rVV10": {"method": {"name": "r²SCAN+rVV10 supercell at one k-point, searched from several starting structures in PBEsol, corrected for its size, and set against HSE06's band edges, with the energies of the states that are stable or nearly so from a larger supercell of 128 atoms", "program": "VASP 6.6.1 for the supercells and the alignment of the band edges, and our DFT code for the host's permittivities, gap in HSE06 and competing phases, with our own scripts for the search, the relaxations and the size correction", "known_error": "As it's run here, against 10 measured levels of interstitials (all in Si or Ge), this method was 0.08 eV off on average, or 7% of the gap (18% at worst), where guessing mid-gap is 27% off. Any that it didn't find in the gap (2) count as at its edge. That passed our mark. The tests of the method as it's run here weren't blind: the calculation, and our rules for which values count, were refined after results on those cases had been seen, though nothing was fitted to them. Formation energies were checked only for 8 interstitial 3d metals in Si, and were 0.43 eV (16%) from measured ones on average, and mostly too low.", "formation_energies": "They are VASP's, all lowered by 0.01 eV, which is our DFT code's difference from it on single points at a charge of +1, each with its own elements. That is because VASP's PAW files here are lighter."}, "values": {"host_band_gap_in_HSE06_eV": 2.32, "stable_charges": [1], "further_charges_may_be_stable": true, "transition_levels": [], "formation_energy_with_fermi_level_at_valence_band_top_eV": {"+1": -0.42}, "formation_energy_with_fermi_level_in_mid_gap_eV": 0.74, "growth_for_these_energies": {"favours_the_defect": "most", "chemical_potentials_from_elements_at_0_K_eV": {"Li": -1.23}, "in_equilibrium_with": ["elemental Zn", "solid Li₂Te from the Materials Project"]}}, "bader_charges": {"method": "Bader's partition of r²SCAN+rVV10's density in our DFT code, on VASP's structures and spins, in units of e. They are usually much smaller than formal charges.", "by_the_cell's_charge": {"+1": {"guest": 0.89, "nearest_neighbours": [{"element": "Zn", "count": 4, "mean_charge": 0.54, "in_the_perfect_crystal": 0.6}, {"element": "Te", "count": 6, "mean_charge": -0.65, "in_the_perfect_crystal": -0.6}]}, "−1": {"guest": 0.86, "nearest_neighbours": [{"element": "Zn", "count": 1, "mean_charge": -0.04, "in_the_perfect_crystal": 0.6}, {"element": "Te", "count": 4, "mean_charge": -0.74, "in_the_perfect_crystal": -0.6}]}}}, "second_code": {"method": "Our DFT code repeated the stable states in r²SCAN+rVV10 as single points on VASP's structures and spins, with its own PAW files and its own energies of the elements. It then searched each for a lower electronic state, with the spin free and the atoms held. The structures, the band edges, any change in a larger supercell and any hydrogen-like estimate are taken from the first calculation, so those aren't checked.", "formation_energy_from_the_elements_in_mid_gap": {"VASP_eV": -0.47, "dft_eV": -0.49, "difference_as_percent": -2.9}, "search_by_charge": {"+1": "It found no state more than 0.05 eV lower.", "−1": "It found no state more than 0.05 eV lower."}}}, "HSE06": {"method": {"name": "HSE06 supercell at one k-point, with the atoms relaxed from where r²SCAN+rVV10 left them after a search in PBEsol, and corrected for its size, with r²SCAN+rVV10's changes of energy in a larger supercell of 128 atoms", "program": "Our DFT code, after the semilocal runs in VASP 6.6.1, with our own scripts for the search, the relaxations and the size correction", "known_error": "As it's run here, against 9 measured levels of interstitials (all in Si or Ge), this method was 0.13 eV off on average, or 12% of the gap (28% at worst), where guessing mid-gap is 26% off. Any that it didn't find in the gap (2) count as at its edge. That missed our pass mark, since it lacked over a fifth of the levels. It gave no value for 1 more. The tests of the method as it's run here weren't blind: the calculation, and our rules for which values count, were refined after results on those cases had been seen, though nothing was fitted to them."}, "values": {"host_band_gap_eV": 2.32, "stable_charges": [1], "further_charges_may_be_stable": true, "transition_levels": []}}, "DD-RSH-CAM": {"method": {"name": "DD-RSH-CAM supercell at one k-point, with the atoms relaxed from where r²SCAN+rVV10 left them after a search in PBEsol, and corrected for its size, with r²SCAN+rVV10's changes of energy in a larger supercell of 128 atoms", "program": "Our DFT code, after the semilocal runs in VASP 6.6.1, with our own scripts for the search, the relaxations and the size correction", "known_error": "As it's run here, against 9 measured levels of interstitials (all in Si or Ge), this method was 0.23 eV off on average, or 20% of the gap (54% at worst), and mostly too high, where guessing mid-gap is 26% off. Any that it didn't find in the gap (2) count as at its edge. That missed our pass mark, since it lacked over a fifth of the levels. It gave no value for 1 more. The tests of the method as it's run here weren't blind: the calculation, and our rules for which values count, were refined after results on those cases had been seen, though nothing was fitted to them."}, "values": {"host_band_gap_eV": 2.81, "stable_charges": [1], "further_charges_may_be_stable": true, "transition_levels": []}}}, "agreement": "The functionals r²SCAN+rVV10, HSE06 and DD-RSH-CAM agree that this defect can turn positive (a donor level), and that it is stable at a charge of +1. A level counts here however deep it is, and needn't dope the crystal. Further charges may be stable in each. These results aren't independent: the hybrids start from r²SCAN+rVV10's structures and spins, or from each other's, and try no other charge, and r²SCAN+rVV10 takes HSE06's band edges.", "formation_energy_from_the_elements_in_mid_gap": {"about": "The guest comes from its element at 0 K, and any atom that it replaces returns to its own, so no compound limits their chemical potentials. The Fermi level is in the middle of HSE06's gap, and each method has its own lowest charge there. The elements have r²SCAN's structures and magnetic orders in each method, but for weak moments and moves worth under 0.05 eV, and any change that r²SCAN found in a larger supercell is added in each. Unless it's noted otherwise, the r²SCAN and rev-vdW-DF2 values are VASP's, shifted by our DFT code's difference from it on single points in r²SCAN. The HSE06 value comes from the same code and supercells as its levels, with no dispersion forces. The rev-vdW-DF2 value comes from single points in VASP on r²SCAN's structures and spins, at each charge within 0.5 eV of the lowest in r²SCAN. HSE06's and rev-vdW-DF2's formation energies haven't been checked against measurements.", "r²SCAN+rVV10": {"program": "VASP, shifted towards our DFT code", "charge": 1, "energy_eV": -0.49}, "HSE06": {"program": "our DFT code", "charge": 1, "energy_eV": -0.39, "by_charge_with_fermi_level_at_valence_band_top_eV": {"+1": -1.55}}, "rev-vdW-DF2": {"program": "VASP, shifted towards our DFT code", "charge": 1, "energy_eV": -0.43}, "agreement": {"on_the_sign": "they agree", "spread_eV": 0.1, "spread_as_percent_of_the_mean_size": 23}}, "explaining_quantities": {"about": "These are for the first supercell, and the charges that came out stable, except those whose energy is only an estimate. Each functional relaxes from the last one's structure, and stops once it's predicted to gain under 8 meV more (16 in r²SCAN, after its first step), so distances may be a few hundredths of an Å off its own minimum, or still the last one's. One k-point can split bonds that should be equal, by as much as 6% for a soft centre in a narrow gap, and so a splitting of that size doesn't show a real distortion. A guest's move off its site may be false too. Orbitals are Kohn–Sham ones at the supercell's one k-point, which misses the band edges, and count from that functional's own valence-band top with no correction for the cell's charge, so they aren't transition levels. The nearest atoms needn't all be bonded.", "host_band_edges_on_r²SCAN+rVV10's_structure_with_the_mean_potentials_aligned": {"r²SCAN+rVV10": {"valence_band_top_eV": 0.0, "conduction_band_bottom_eV": 1.84}, "HSE06": {"valence_band_top_eV": -0.28, "conduction_band_bottom_eV": 2.05}}, "host_static_permittivity_in_r²SCAN_principal_values": [10.3, 10.3, 10.3], "r²SCAN+rVV10": {"moments_and_shares": "within VASP's atomic spheres", "by_charge": {"+1": {"no_atom_moved_in_this_functional": true, "nearest_atoms_Å": {"Zn": [2.74, 2.75, 2.75, 2.76], "Te": [3.02, 3.03, 3.03, 3.05, 3.05, 3.05]}, "largest_move_of_a_host_atom_Å": 0.12, "the_cell's_moment_μB": 0, "highest_filled_orbital": {"eV": -0.13, "percent_on_the_guest": 0}, "lowest_empty_orbital": {"eV": 2.46, "percent_on_the_guest": 1}}, "-1": {"is_settled": false, "nearest_atoms_Å": {"Zn": [2.59], "Te": [2.6, 2.7, 2.71, 2.72]}, "largest_move_of_a_host_atom_Å": 2.54, "the_cell's_moment_μB": 0, "highest_filled_orbital": {"eV": 1.18, "percent_on_the_guest": 0}, "lowest_empty_orbital": {"eV": 2.55, "percent_on_the_guest": 0}}}}, "HSE06": {"moments_and_shares": "Hirshfeld's and Voronoi's, in our DFT code", "by_charge": {"+1": {"nearest_atoms_Å": {"Zn": [2.75, 2.76, 2.76, 2.76], "Te": [3.01, 3.01, 3.01, 3.03, 3.03, 3.04]}, "largest_move_of_a_host_atom_Å": 0.13, "the_cell's_moment_μB": 0, "highest_filled_orbital": {"eV": -0.17, "percent_on_the_guest": 0}, "lowest_empty_orbital": {"eV": 2.99, "percent_on_the_guest": 3}}, "-1": {"is_settled": false, "nearest_atoms_Å": {"Te": [2.58, 2.69, 2.7, 2.71], "Zn": [2.59]}, "largest_move_of_a_host_atom_Å": 2.53, "the_cell's_moment_μB": 0, "highest_filled_orbital": {"eV": 1.41, "percent_on_the_guest": 2}, "lowest_empty_orbital": {"eV": 3.08, "percent_on_the_guest": 1}}}}, "DD-RSH-CAM": {"moments_and_shares": "Hirshfeld's and Voronoi's, in our DFT code", "by_charge": {"+1": {"nearest_atoms_Å": {"Zn": [2.76, 2.77, 2.77, 2.78], "Te": [3.0, 3.0, 3.0, 3.02, 3.02, 3.02]}, "largest_move_of_a_host_atom_Å": 0.14, "the_cell's_moment_μB": 0, "highest_filled_orbital": {"eV": -0.17, "percent_on_the_guest": 0}, "lowest_empty_orbital": {"eV": 3.39, "percent_on_the_guest": 3}}, "-1": {"is_settled": false, "nearest_atoms_Å": {"Te": [2.55, 2.67, 2.68, 2.69], "Zn": [2.59]}, "largest_move_of_a_host_atom_Å": 2.53, "the_cell's_moment_μB": 0, "highest_filled_orbital": {"eV": 1.62, "percent_on_the_guest": 2}, "lowest_empty_orbital": {"eV": 3.49, "percent_on_the_guest": 1}}}}}, "structure": {"host": {"relaxed_in": "r²SCAN+rVV10", "relaxed_by": "our DFT code", "cell": {"a": 6.081}, "sites": [["Zn", "4a", 0, 0, 0], ["Te", "4c", 0.25, 0.25, 0.25]], "starting_structure": "a measured one from the Crystallography Open Database"}, "defect_in_r²SCAN+rVV10": {"supercell_vectors_Å": [[9.122, 0.0, -9.122], [0.0, 9.122, -9.122], [9.122, 9.122, 0.0]], "the_16_nearest_atoms_from_the_guest_by_charge_Å": {"+1": [["Zn", -1.57, -1.59, 1.58], ["Zn", -1.57, 1.58, -1.6], ["Zn", 1.6, 1.59, 1.58], ["Zn", 1.6, -1.59, -1.59], ["Te", 0.01, 3.02, -0.01], ["Te", -3.03, -0.02, -0.01], ["Te", 0.01, -0.01, 3.03], ["Te", 3.05, -0.01, -0.01], ["Te", 0.01, -0.02, -3.05], ["Te", 0.01, -3.05, -0.01], ["Zn", -4.55, 1.53, 1.52], ["Zn", -1.52, 1.53, 4.56], ["Zn", -1.52, 4.56, 1.52], ["Zn", -4.55, -1.54, -1.55], ["Zn", 1.55, -1.54, 4.56], ["Zn", 1.55, 4.56, -1.55]], "-1, not settled": [["Zn", -1.51, -1.48, -1.5], ["Te", 1.48, 1.54, 1.47], ["Te", 1.54, -1.51, -1.62], ["Te", -1.62, -1.54, 1.54], ["Te", -1.54, 1.61, -1.57], ["Zn", 2.99, 0.07, 2.98], ["Zn", -0.07, -3.02, 2.99], ["Zn", 3.0, -3.01, -0.1], ["Zn", -0.01, 3.05, 2.97], ["Zn", 2.97, 3.05, -0.02], ["Zn", -3.02, 0.0, -3.06], ["Zn", -0.05, -3.01, -3.1], ["Zn", -3.11, 0.0, 3.0], ["Zn", 3.01, 0.0, -3.12], ["Zn", -3.08, 3.07, -0.09], ["Zn", -3.11, -3.05, -0.03]]}}}, "notes": {"on all the methods": ["Charges from +1 to −1 were calculated, in a supercell of 54 atoms whose images lie 12.9 Å apart. There, at one mean-value k-point, away from Γ, VASP relaxed 79 defect structures with PBEsol, and then, with r²SCAN+rVV10, the best at each charge that the defect held. A relaxation stops, often at its first step in the second functional, once it is predicted to gain under 4 meV more in the first or 8 meV in the second (16 after its first step), and that gain is counted. One that runs out of steps may have up to 50 meV left. The size correction (after Kumagai and Oba) uses a static permittivity of 10.3. Of the structures in PBEsol, 60 began from random places, at charges of +1, 0 and −1, and eleven of these came to no usable end. An earlier best structure at each such charge was also relaxed further in PBEsol, towards a tolerance of 0.2 meV. Where PBEsol left other forms near the best there, the lowest few were relaxed in r²SCAN+rVV10 too. Last, one in PBEsol began from the best structure of a nearby charge. That stage, with its finds carried to nearby charges, lowered the first supercell's own state by 0.25 eV at 0 and 1.66 eV at −1.", "At a charge of −1 the defect has more electrons than its kind usually holds. The extra electrons may be trapped on the host's atoms beside it, and no run shows whether they would be lower if trapped far away.", "Only its likeliest places and some random ones were calculated, so a lower one may have been missed.", "A guest that takes a host atom's site, and leaves that atom between the others, can count as this defect too, but the search often misses such forms. The values aren't compared with those of the two as separate defects, which may cost less.", "At a charge of −1 it has in effect taken one Zn's site in the first supercell, so the atom without a site is the host's.", "Only the nearest neighbours are listed, so longer bonds may be left out.", "Every value leaves out spin–orbit coupling, which in r²SCAN+rVV10 narrows the host's gap by 0.27 eV (15%).", "The host was relaxed with its symmetry kept. On a coarser k-mesh that both codes took, VASP's gap with the supercell's PAW files differs from our DFT code's in HSE06 by −0.140 eV (−6.0%), and in DD-RSH-CAM by −0.109 eV (−3.9%). The conduction-band bottom is set by our DFT code's gap, so depths below it from VASP's cells would change by as much against VASP's own.", "DD-RSH-CAM's share of exact exchange comes from the electronic permittivity in r²SCAN, and wasn't made self-consistent. Fitted to the screening in the random-phase approximation on r²SCAN's bands, its inverse range is 1.19 Å⁻¹.", "The search can still miss a lower structure. In 91 settled defects of a random sample, twelve further random starting structures at each charge that they held lowered the least energy at some Fermi level by over 0.1 eV in 11, in r²SCAN's first supercell. The median of those falls was 0.4 eV (17% of the gap), and the largest 1.9 eV. Counting unstable charges too, 27 of 424 states fell by over 0.1 eV. This record's search had one more round than was tested there, and how often that still misses a structure wasn't measured.", "At a charge of 0, the search's last stage replaced its earlier state, for a gain of under 0.5 eV. That earlier state could still be the lower in a larger supercell or a hybrid.", "To scale any error here, 0.1 eV is 4.3% of this crystal's gap in HSE06. The tests and other runs of ours that the methods' notes cite mostly used earlier builds of the programs."], "on r²SCAN+rVV10": ["Aligned by the mean electrostatic potential, HSE06's valence-band top lies 0.28 eV below r²SCAN+rVV10's, and its conduction-band bottom 0.21 eV above r²SCAN+rVV10's, whose gap is 1.84 eV with the supercell's settings. Unless it is said below, a deep level stays put while those edges move, so its depth changes by that edge's shift.", "With r²SCAN+rVV10, VASP also relaxed the states that are stable or nearly so in a larger supercell, of 128 atoms whose images lie 17.2 Å apart, and corrected them likewise. That changed their energies by −0.01 eV at +1, 0.00 eV at 0 and −0.03 eV at −1. The results include those changes, while the structures are the first cell's. Any other charge takes the change of the nearest one that was repeated. Counting from the valence-band top, the first cell alone gave (+1/−1) at 2.10 eV. Not all of that is settled.", "At a charge of +1, it has 4 Zn at 2.75 Å and 6 Te at 3.02 to 3.05 Å. At a charge of −1, it has 1 Zn at 2.59 Å and 4 Te at 2.60 to 2.72 Å, and one Zn atom has moved 2.5 Å away from it.", "From its element at 0 K, whatever else that would form, it costs 1.23 eV less.", "A charge more negative than 0 would be unusual for this defect, and isn't counted. Whether a charge more negative than +1 is stable isn't known, since that turns on an energy that this method can't give.", "These numbers aren't settled, and are only for information. With the Fermi level at the valence-band top, the formation energy came out at 3.77 eV at a charge of −1. Counted from the valence-band top, the runs put the level (+1/−1) at 2.09 eV.", "With the Fermi level less than 0.42 eV above the valence-band top its energy is below zero, so it would form until it had pushed the Fermi level back.", "The chemical potentials rest on energies at 0 K in r²SCAN+rVV10, by our DFT code, of the elements, the host and any competing phases, each relaxed within its symmetry and searched for lower magnetic states in small cells. Those phases were picked from lists of known and predicted crystals by earlier calculations and learned potentials' estimates, so one may have been missed. Unmeasured cells that seem to be only the host with a little of the guest weren't counted."], "on HSE06": ["Our DFT code then relaxed the perfect cell and three of the defect's structures in HSE06, on the same lattice but without dispersion forces. The perfect cell's atoms hardly moved. The valence-band top is the perfect cell's highest level, moved by HSE06's step from its k-point to the true top, and the gap of 2.3 eV is HSE06's by our DFT code.", "The study in r²SCAN has these doubts. A charge more negative than 0 would be unusual for this defect, and isn't counted. Whether a charge more negative than +1 is stable isn't known, since that turns on an energy that this method can't give. The hybrid started only from its structures, so a level beside a charge of −1 isn't settled here either.", "At each structure's end our DFT code searched for a lower electronic state, with the net spin free. The atoms were held in that search, so it can miss a state that is lower only once they have moved. For the states that count it found none more than 0.03 eV lower.", "With r²SCAN+rVV10, VASP also relaxed the states that are stable or nearly so in a larger supercell, of 128 atoms whose images lie 17.2 Å apart, and corrected them likewise. That changed their energies by −0.01 eV at +1, 0.00 eV at 0 and −0.03 eV at −1. HSE06 wasn't run in that cell, and its energies at those charges are given the same changes. Any other charge takes the change of the nearest one that was repeated.", "As the Fermi level rises through the gap, the defect's charge seems to go from +1 to −1. (+1/−1) isn't settled, and came out 2.19 eV above the valence-band top and 0.14 eV below the conduction-band bottom. It takes more than one electron at once (negative U), and there the charge 0 lies 0.12 eV higher by a hydrogen-like estimate.", "Counting from the valence-band top, the study from r²SCAN+rVV10's energies, in the same gap, has (+1/−1) at 2.09 eV. Not all of that study's levels are settled.", "At a charge of +1, it has 4 Zn at 2.76 Å and 6 Te at 3.01 to 3.04 Å. At a charge of −1, it has 4 Te at 2.58 to 2.71 Å and 1 Zn at 2.59 Å, and one Zn atom has moved 2.5 Å away from it.", "The defect's own relaxation in HSE06 gained 0.00 eV at +1, 0.01 eV at 0 and 0.01 eV at −1."], "on DD-RSH-CAM": ["Our DFT code then relaxed the perfect cell and three of the defect's structures in DD-RSH-CAM, on the same lattice but without dispersion forces. The perfect cell's atoms hardly moved. The valence-band top is the perfect cell's highest level, moved by DD-RSH-CAM's step from its k-point to the true top, and the gap of 2.8 eV is DD-RSH-CAM's by our DFT code. DD-RSH-CAM's share of exact exchange falls from 100% at short range to 13% at long range, which is the inverse of the crystal's electronic permittivity, and is half way between at 0.4 Å.", "The study in r²SCAN has these doubts. A charge more negative than 0 would be unusual for this defect, and isn't counted. Whether a charge more negative than +1 is stable isn't known, since that turns on an energy that this method can't give. The hybrid started only from its structures, so a level beside a charge of −1 isn't settled here either.", "At each structure's end our DFT code searched for a lower electronic state, with the net spin free. The atoms were held in that search, so it can miss a state that is lower only once they have moved. For the states that count it found none more than 0.03 eV lower.", "With r²SCAN+rVV10, VASP also relaxed the states that are stable or nearly so in a larger supercell, of 128 atoms whose images lie 17.2 Å apart, and corrected them likewise. That changed their energies by −0.01 eV at +1, 0.00 eV at 0 and −0.03 eV at −1. DD-RSH-CAM wasn't run in that cell, and its energies at those charges are given the same changes. Any other charge takes the change of the nearest one that was repeated.", "As the Fermi level rises through the gap, the defect's charge seems to go from +1 to −1. (+1/−1) isn't settled, and came out 2.43 eV above the valence-band top and 0.37 eV below the conduction-band bottom. It takes more than one electron at once (negative U), and there the charge 0 lies 0.36 eV higher by a hydrogen-like estimate.", "Counting from the valence-band top, the study from r²SCAN+rVV10's energies, in HSE06's gap of 2.3 eV, has (+1/−1) at 2.09 eV. That puts (+1/−1) 0.23 eV below HSE06's conduction-band bottom. Not all of that study's levels are settled.", "At a charge of +1, it has 4 Zn at 2.77 Å and 6 Te at 3.00 to 3.02 Å. At a charge of −1, it has 4 Te at 2.55 to 2.69 Å and 1 Zn at 2.59 Å, and one Zn atom has moved 2.5 Å away from it.", "The defect's own relaxation in DD-RSH-CAM gained 0.01 eV at +1, 0.03 eV at 0 and 0.03 eV at −1."]}, "run_times": ["HSE06 single point, with a search for lower states, in our DFT code (54 atoms): 163 s on 8 vCPUs (AMD EPYC).", "HSE06 relaxation, with a search for lower states, in our DFT code (54 atoms): 11 s on one H100.", "HSE06 band edges of the host in our DFT code (2 atoms): 6 s on 16 vCPUs (AMD EPYC).", "HSE06 relaxation, with a search for lower states, in our DFT code, 3 runs (55 atoms): 271 to 513 s each on 8 vCPUs (AMD EPYC, Intel Xeon).", "DD-RSH-CAM single point, with a search for lower states, in our DFT code (54 atoms): 218 s on 8 vCPUs (AMD EPYC).", "DD-RSH-CAM relaxation, with a search for lower states, in our DFT code (54 atoms): 18 s on one H100.", "DD-RSH-CAM band edges of the host in our DFT code (2 atoms): 7 s on 16 vCPUs (AMD EPYC).", "DD-RSH-CAM relaxation, with a search for lower states, in our DFT code, 3 runs (55 atoms): 314 to 409 s each on 8 vCPUs (AMD EPYC).", "HSE06 single point of a reference in our DFT code (1 atoms): 7 s on 8 vCPUs (AMD EPYC).", "r²SCAN+rVV10 single point, with a search for lower states, in our DFT code, 3 runs (54 to 55 atoms): 34 to 45 s each on 8 vCPUs (AMD EPYC).", "r²SCAN+rVV10 single point of a reference in our DFT code (1 atoms): 2 s on 8 vCPUs (AMD EPYC).", "G₀W₀ of the host in our DFT code (2 atoms): 7 s on 16 vCPUs (AMD EPYC).", "G₀W₀ of a doped supercell in our DFT code, 2 runs (55 atoms): 89 to 357 s each on 16 vCPUs (AMD EPYC)."]}